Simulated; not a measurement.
{"property": "how strain changes a hop's barrier", "host": "fcc Ir", "formula": "Ir", "defect": "Au on a site of Ir paired with a vacancy of Ir", "symbol": "Au_Ir–v_Ir", "method": "Plane-wave PAW DFT, in a supercell of 108 sites with 4×4×4 k-points, Methfessel–Paxton smearing of 0.2 eV and the defect's own symmetry, at 0 K and without vibrations, dispersion or spin–orbit coupling. The starts are the lowest form and the highest saddle of the lowest path for long-range travel that a search with elastic bands had found in r²SCAN, without strain and with an older build. That path keeps the vacancy within 3.9 Å of the guest. PBEsol relaxed the atoms to 0.005 eV/Å without strain, and to 0.01 at each strain of the series. The saddle, to twice those forces, came from a minimum-mode search on 2×2×2 k-points that tested its curvature and order once but not its ends, and was mostly followed by relaxations across that mode and our own Newton steps along it. r²SCAN and RPBE each moved the atoms again, without strain. Each method has its own lattice and elastic constants, and its cutoff's middle is 390 eV in PBEsol, 570 eV in r²SCAN and 390 eV in RPBE. Each relaxed cell was searched for lower electronic states of that symmetry. A strained one starts from the unstrained structure and magnetic order, so another form may come lower under strain. Dipoles come from the stress less the perfect supercell's, averaged over the defect's own symmetry.", "known_error": "This kind missed its check against measurements. The main methods missed five measured migration volumes, all small and four of them in metals, by 93% of their mean size on average, and one in its sign. PBEsol came within 15% on average of ten activation volumes of diffusion in Cu, Ag, Au and Al, but those are mostly the vacancy's formation. Five interstitials' anisotropies at rest in bcc metals came within 4% on average, though four were measured only as one range. No compound or saddle's anisotropy was checked. The k-mesh suits the barrier and the migration volume, in which its error mostly cancels, but is coarse for each state's own relaxation volume and dipole. ", "definitions": "Strain and stress are positive in tension. The conventional cell's a lies along x and its b in the plane of x and y, and tensors are listed as xx, yy, zz, yz, xz and xy. The elastic dipole is minus the formation energy's slope in the strain, with the atoms' chemical potentials fixed. The relaxation volume is that energy's slope in the pressure, where 1 Å³ is 6.24 meV/GPa. It's the crystal's change of volume at a fixed number of sites. An atom's listed neighbours are only its nearest, and may leave out bonds that are over about a tenth longer. So these volumes and the series leave out the new site that a vacancy's atom may take elsewhere, which its formation volume and enthalpy would include. The barrier is the saddle's energy over the lowest form's, which needn't lie beside it, and leaves out the defect's formation. The migration dipole is the saddle's less the mean over the lowest form's orientations, and a positive migration volume means that pressure raises the barrier. Under biaxial strain the crystal is a film on the named plane with a free face, and under uniaxial stress a bar along the named direction with free sides, both by linear elasticity. Slopes are for the printed orientation under each equivalent plane or direction. The series takes at each sign the one that lowers the energy most, as if the defect could turn, and does so for the form and the saddle separately, so it gives the easiest copy of this hop, which needn't be enough for long-range travel. The barrier's slopes hold only while a strain splits the lowest form's orientations by less than kT.", "notes": [], "host_crystal": {"space_group": "Fm-3m", "a_b_c_Å": {"PBEsol": [3.83, 3.83, 3.83], "r²SCAN": [3.845, 3.845, 3.845], "RPBE": [3.886, 3.886, 3.886]}, "volume_per_atom_Å3": {"PBEsol": 14.05, "r²SCAN": 14.21, "RPBE": 14.67}, "bulk_modulus_GPa": {"PBEsol": 387, "r²SCAN": 378, "RPBE": 332}, "elastic_constants_in_PBEsol_GPa": {"C11": 649, "C12": 257, "C44": 286}}, "lowest_form": {"structure_in_PBEsol": {"point_group_within_0.04_Å": "mm2", "in_words": "One Au has 11 Ir at 2.69 to 2.87 Å, and lies on a site of Ir, which in the perfect crystal has 12 neighbours at a mean 2.71 Å. A site of Ir, which in the perfect crystal has 12 neighbours at a mean 2.71 Å, is empty, with 1 Au at 2.58 Å and 11 Ir at 2.66 to 2.72 Å from its middle.", "nearest_atoms_Å": ["Au -0.91 -0.91 0.00", "Ir 2.79 2.79 0.00", "Ir -0.98 2.79 0.00", "Ir 0.92 2.81 1.89", "Ir 2.79 -0.98 0.00", "Ir 2.81 0.92 1.89", "Ir 0.92 2.81 -1.89", "Ir 2.81 0.92 -1.89", "Ir 0.95 -0.99 1.94", "Ir -0.99 0.95 1.94", "Ir 0.95 -0.99 -1.94", "Ir -0.99 0.95 -1.94", "Ir -2.92 0.94 0.00", "Ir 0.94 -2.92 0.00", "Ir -2.93 -1.00 1.93", "Ir -1.00 -2.93 1.93", "Ir -2.93 -1.00 -1.93", "Ir -1.00 -2.93 -1.93", "Ir -2.94 -2.94 0.00"]}, "Bader_charges_and_volumes_in_PBEsol": "Au -0.13 e and 15.7 Å³", "elastic_dipole_eV": {"PBEsol": [-6.7, -6.7, -5.4, 0.0, 0.0, -0.6], "r²SCAN": [-6.2, -6.2, -4.9, 0.0, 0.0, -0.6], "RPBE": [-5.0, -5.0, -3.7, 0.0, 0.0, -0.7]}, "relaxation_volume_Å3": {"PBEsol": -2.6, "r²SCAN": -2.4, "RPBE": -2.2}}, "saddle": {"structure_in_PBEsol": {"point_group_within_0.04_Å": "m", "in_words": "One Au has 12 Ir at 2.70 to 2.94 Å, and lies on a site of Ir, which in the perfect crystal has 12 neighbours at a mean 2.71 Å. One Ir lies between the sites, with 4 Ir at 2.46 to 2.50 Å. A site of Ir, which in the perfect crystal has 12 neighbours at a mean 2.71 Å, is empty, with 1 Au at 2.57 Å and 10 Ir at 2.58 to 2.84 Å from its middle. A site of Ir, which in the perfect crystal has 12 neighbours at a mean 2.71 Å, is empty, with 11 Ir at 2.57 to 2.84 Å from its middle.", "nearest_atoms_Å": ["Au -2.08 -0.68 0.00", "Ir 0.70 0.29 0.00", "Ir 1.69 1.19 2.07", "Ir 1.69 1.19 -2.07", "Ir -0.25 -0.79 2.05", "Ir -0.25 -0.79 -2.05", "Ir 3.44 1.08 0.00", "Ir 1.58 2.95 0.00", "Ir -0.18 -2.63 0.00", "Ir 3.54 -2.66 0.00", "Ir -2.17 3.04 0.00", "Ir -2.18 1.19 1.95", "Ir -0.28 3.06 1.91", "Ir 3.55 -0.79 1.91", "Ir -2.18 1.19 -1.95", "Ir -0.28 3.06 -1.91", "Ir 3.55 -0.79 -1.91", "Ir 1.66 -2.67 1.91", "Ir 1.66 -2.67 -1.91", "Ir -4.11 1.18 0.00"]}, "Bader_charges_and_volumes_in_PBEsol": "Au -0.13 e and 15.3 Å³; Ir +0.07 e and 16.8 Å³", "elastic_dipole_eV": {"PBEsol": [-3.4, -5.2, 14.2, 0.0, 0.0, -3.9], "r²SCAN": [-2.5, -4.1, 14.7, 0.0, 0.0, -4.3], "RPBE": [-1.7, -3.4, 14.2, 0.0, 0.0, -3.9]}, "relaxation_volume_Å3": {"PBEsol": 0.8, "r²SCAN": 1.1, "RPBE": 1.5}}, "hop": {"largest_moves_between_its_ends": "Ir by (-1.8, 1.9, 0.0) Å", "barrier_eV": {"PBEsol": 2.87, "r²SCAN": 2.75, "RPBE": 2.58}, "migration_dipole_eV": {"PBEsol": [2.8, 1.0, 20.4, 0.0, 0.0, -3.9], "r²SCAN": [3.3, 1.7, 20.4, 0.0, 0.0, -4.3], "RPBE": [2.9, 1.2, 18.8, 0.0, 0.0, -3.9]}, "migration_volume_Å3": {"PBEsol": 3.3, "r²SCAN": 3.6, "RPBE": 3.7}, "slopes_of_the_barrier": {"meV_per_%_of_biaxial_strain": {"(1 1 1), (1 1 -1)": {"PBEsol": -159, "r²SCAN": -169, "RPBE": -153}, "(1 -1 -1), (1 -1 1)": {"PBEsol": -81, "r²SCAN": -83, "RPBE": -75}}, "meV_per_%_of_strain_under_uniaxial_stress": {"[1 0 0]": {"PBEsol": 32, "r²SCAN": 29, "RPBE": 27}, "[0 1 0]": {"PBEsol": 56, "r²SCAN": 50, "RPBE": 48}, "[0 0 1]": {"PBEsol": -193, "r²SCAN": -190, "RPBE": -177}}}, "classical_rates_with_an_assumed_prefactor_of_1e13_per_s": {"at_400_°C": {"log10_of_hops_per_s": {"PBEsol": -8.5, "r²SCAN": -7.6, "RPBE": -6.3}, "factor_at_1_GPa_of_pressure": {"PBEsol": 0.7, "r²SCAN": 0.68, "RPBE": 0.67}, "range_of_the_methods_in_decades": 2.2}}}, "agreement_of_the_methods": "Each of the defect's volumes and slopes has 3 methods. Of the 8 that aren't close to zero, they agree on every sign, and their range is a median 12% of the largest size.", "series_in_PBEsol": {"hydrostatic_pressure": {"volume_change_%": [-1.5, 0.0, 1.5], "pressure_GPa": [6.04, 0.0, -5.57], "lowest_form": {"mean_distance_from_Au_to_its_11_nearest_Ir_Å": [2.737, 2.754, 2.771], "mean_distance_from_an_empty_site_of_Ir_to_its_neighbours_Å": [2.663, 2.68, 2.698]}, "saddle": {"mean_distance_from_Au_to_its_12_nearest_Ir_Å": [2.765, 2.782, 2.8], "mean_distance_from_an_empty_site_of_Ir_to_its_neighbours_less_any_that_has_left_its_site_Å": [2.71, 2.725, 2.741]}, "barrier_eV": [2.988, 2.865, 2.746]}, "biaxial_strain_on_(1 1 1)_unless_another_is_named": {"strain_%": [-2.0, -1.0, 0.0, 1.0, 2.0], "stress_GPa": [-19.63, -9.21, 0.0, 8.11, 15.22], "volume_change_per_unit_strain": 1.49, "lowest_form": {"plane": ["(1 -1 -1)", "(1 -1 -1)", null, "(1 1 1)", "(1 1 1)"], "mean_distance_from_Au_to_its_11_nearest_Ir_Å": [2.726, 2.74, 2.754, 2.774, 2.795], "mean_distance_from_an_empty_site_of_Ir_to_its_neighbours_Å": [2.648, 2.664, 2.68, 2.699, 2.719]}, "saddle": {"plane": ["(1 -1 -1)", "(1 -1 -1)", null, "(1 1 1)", "(1 1 1)"], "mean_distance_from_Au_to_its_12_nearest_Ir_Å": [2.752, 2.767, 2.782, 2.801, 2.82], "mean_distance_from_an_empty_site_of_Ir_to_its_neighbours_less_any_that_has_left_its_site_Å": [2.693, 2.709, 2.725, 2.74, 2.756]}, "barrier_eV": [2.968, 2.936, 2.865, 2.706, 2.533]}, "uniaxial_stress_along_[1 0 0]_unless_another_is_named": {"strain_%": [-1.0, 0.0, 1.0], "stress_GPa": [-5.1, 0.0, 4.96], "volume_change_per_unit_strain": 0.43, "lowest_form": {"direction": ["[1 0 0]", null, "[0 0 1]"], "mean_distance_from_Au_to_its_11_nearest_Ir_Å": [2.751, 2.754, 2.762], "mean_distance_from_an_empty_site_of_Ir_to_its_neighbours_Å": [2.675, 2.68, 2.685]}, "saddle": {"direction": ["[0 1 0]", null, "[0 0 1]"], "mean_distance_from_Au_to_its_12_nearest_Ir_Å": [2.779, 2.782, 2.787], "mean_distance_from_an_empty_site_of_Ir_to_its_neighbours_less_any_that_has_left_its_site_Å": [2.72, 2.725, 2.73]}, "barrier_eV": [2.805, 2.865, 2.683]}}, "run_times": ["PBEsol relaxation and search for lower states of the perfect supercell, in the DFT code (108 atoms): 64 s on 32 vCPUs (AMD EPYC).", "PBEsol relaxation and search for lower states, in the DFT code (107 atoms): 980 s on 32 vCPUs (Intel Xeon).", "PBEsol relaxations and searches for lower states under strain of the perfect supercell, in the DFT code, 6 runs (108 atoms): 132 to 537 s each on 32 vCPUs (AMD EPYC).", "PBEsol relaxations and searches for lower states under strain, in the DFT code, 3 runs (107 atoms): 555 to 2,576 s each on 32 vCPUs (AMD EPYC, Intel Xeon).", "PBEsol saddle search, in the DFT code (107 atoms): 364 s on 32 vCPUs (AMD EPYC).", "PBEsol saddle search and search for lower states, in the DFT code (107 atoms): 664 s on 32 vCPUs (AMD EPYC).", "PBEsol saddle searches and searches for lower states under strain, in the DFT code, 3 runs (107 atoms): 1,256 to 4,036 s each on 32 vCPUs (AMD EPYC, Intel Xeon).", "PBEsol saddle searches and searches for lower states under strain, in the DFT code, in which at least one calculation stopped for want of memory (107 atoms): 1,631 s on 32 vCPUs (AMD EPYC).", "r²SCAN relaxation and search for lower states of the perfect supercell, in the DFT code (108 atoms): 136 s on 32 vCPUs (AMD EPYC).", "r²SCAN relaxation and search for lower states, in the DFT code (107 atoms): 1,110 s on 32 vCPUs (Intel Xeon).", "r²SCAN saddle search and search for lower states, in the DFT code (107 atoms): 4,144 s on 32 vCPUs (AMD EPYC 9755).", "RPBE relaxation and search for lower states of the perfect supercell, in the DFT code (108 atoms): 66 s on 32 vCPUs (AMD EPYC).", "RPBE relaxation and search for lower states, in the DFT code (107 atoms): 652 s on 32 vCPUs (Intel Xeon).", "RPBE saddle search and search for lower states, in the DFT code (107 atoms): 1,097 s on 32 vCPUs (AMD EPYC 9755)."]}